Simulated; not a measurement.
{"fragment": "MoO(HCl)N", "formula": "MoHNOCl", "face": "β-Mo₂N(001)", "about": "Part of a network of reactions for the thermal atomic layer deposition of Mo2N on itself. The slab was cut from the crystal at rev-vdW-DF2's lattice (a = 4.244, c = 7.987 Å), and is 10.3 Å thick, with its lowest 67% of atoms held and Mo and N outermost. In rev-vdW-DF2 it had the lowest surface energy of 12 endings with the film's own formula, of 8 low-index faces that aren't polar, each in its smallest cell. In rev-vdW-DF2's tests of this slab with Cl, CO and an adatom, a finer k-mesh than the energies' moved an energy of adsorption by up to 0.03 eV (1.3%), a wider cell (where the site was the same) by 0.01 eV (0.4%), and more held layers by 0.01 eV (0.6%), where the percentages are of those energies' mean size. In rev-vdW-DF2 3.5% of the bulk crystal's phonon modes are imaginary, down to 125i cm⁻¹, so it may distort, though this slab didn't. By that functional's static energies this ending would take up more N wherever the film is stable, so a lone fragment here binds to a face that would probably be partly covered. Vibrations are taken on a rigid slab, so by the reduced mass the stretch of a bond to one of its N, other than H's, can be a quarter or more too low. The film is taken to be this form of the crystal, though it may grow in another, or be amorphous.", "method": "Plane-wave PAW DFT. rev-vdW-DF2 made the structures and vibrations, from starts that learned potentials proposed, and r²SCAN+rVV10, optB88-vdW and RPBE are single points on those structures. optB88-vdW is close kin to rev-vdW-DF2, so their agreement shows little, and RPBE has no dispersion, so it binds large fragments too weakly. A star marks what is adsorbed. Each fragment is alone in its cell on a clean face, where a film that grows is crowded and rough. Energies are electronic, with no zero-point energy unless they say so. The slab is Mo72N36, with its lowest 72 atoms held, in a cell of 1.08 nm² by 27.5 Å, with a dipole correction. Its k-mesh is 2×2 shifted for structures and 3×3 shifted for energies, which are extrapolated from a Gaussian smearing of 0.2 eV. Each energy had a search for lower electronic states. rev-vdW-DF2's also tested for a magnet, and the other methods have spin only where it found one. Free molecules and solids were relaxed in rev-vdW-DF2 too, in cells and meshes of their own, and each method has one cutoff for them and the slab. Atoms count as bonded within 1.22 times the sum of their covalent radii plus 0.1 Å, and hollows of different stacking aren't told apart. Wavenumbers are with the slab held still, so by the reduced mass the stretch of a bond to one of its atoms is too low, by up to about half where that atom is much the lighter.", "search": "The learned potential PET-MAD relaxed 112 starts, which were made by docking it at random sites. It then tried 64 changes to the lowest. Another learned potential relaxed 144 more starts. DFT relaxed 5 of the proposed structures.", "known_errors": ["Against 9 binding energies of H, O and small molecules on Ru, Rh and Ir, derived from measurements, the mean absolute error was 0.33 eV (29% of the mean size) in rev-vdW-DF2, 0.49 (43%) in r²SCAN+rVV10, 0.33 (29%) in optB88-vdW and 0.29 (25%) in RPBE. In rev-vdW-DF2, all of them were too strong. RPBE's error is mostly that of NH₃ and two alkanes, which it binds too weakly or not at all. In rev-vdW-DF2, 7 differences between them of over 0.2 eV (0.61 on average) were 25% off, and 100% had the right sign. So rev-vdW-DF2 missed our pass mark (0.2 eV and 25%, with differences under 50% off and 85% right in sign). Trends between faces are barely tested. No measured case had a halogen, a precursor or a large ligand, or was on Mo or a compound.", "In all 26 whole reactions that were checked against tabulated enthalpies (of metal halides, carbonyls and RuO₄), all four methods put the way from the gaseous precursor to the film too far uphill, by a mean 1.6 to 1.9 eV a molecule (47% to 57% of the mean size). Their spread doesn't show this error, and how it's shared among the steps is unknown.", "A random 75 early fragments were searched again, about three times as hard and from another seed. In rev-vdW-DF2 that found a state over 0.1 eV lower (3% of a mean formation energy) in 6 of them, by at most 0.8 eV. The larger ones among them had had about 50 to 65 starts on PET-MAD, where later ones have 112."], "first_starts_that_became_something_else_on_PET-MAD": {"MoONCl* + H*": 65, "Mo(OH)NCl*": 8, "Mo(OH)N* + Cl*": 7, "MoHONCl*": 6, "others": 11}, "formation_energy_eV": {"reaction": "Mo(solid) + HCl(g) + NH3(g) + H2O(g) → MoO(HCl)N* + 2.5 H2(g)", "rev-vdW-DF2": -0.92, "r²SCAN+rVV10": -0.87, "optB88-vdW": -1.18, "RPBE": 0.24, "range": "1.42 eV, 177% of their mean size (0.31 eV without RPBE)", "signs": "differ, but only by RPBE's"}, "in_rev-vdW-DF2": {"bonded": "Mo to 4 Mo; N to 2 Mo; O to 1 Mo", "bonds_to_the_slab_Å": {"Mo1–Mo(s)": [2.56, 2.84, 3.06, 3.42], "N4–Mo(s)": [2.1, 2.11], "O5–Mo(s)": [2.03]}, "own_bonds_Å": {"Mo1–Cl2": 2.49, "Cl2–H3": 1.34, "Mo1–N4": 1.81, "Mo1–O5": 1.83}, "bader_charge_e": -0.96, "bader_charges_e": {"Mo1": 1.27, "Cl2": -0.31, "H3": 0.23, "N4": -1.16, "O5": -0.99}, "work_function_eV": {"clean": 4.15, "with_it": 3.54}, "d_band_centre_of_the_bonded_atoms_when_clean_eV": -0.3, "largest_move_of_a_slab_atom_Å": 0.23, "wavenumbers_cm-1": "41 67 96 132 172 223 248 298 351 405 429 574 691 775 2291", "poses_and_their_eV_above_it_on_the_structures_mesh": [["Mo to 4 Mo; N to 2 Mo; O to 1 Mo", 0.0], ["Mo to 4 Mo; N to 2 Mo; O to 1 Mo", 0.18], ["Mo to 4 Mo; N to 1 Mo; O to 1 Mo", 0.38], ["Mo to 3 Mo; N to 1 Mo; O to 2 Mo", 0.52]], "structure_Å": "Mo1 0.00 0.00 1.83; Cl2 -0.44 -2.10 3.09; H3 0.07 -2.00 4.31; N4 1.70 0.32 1.30; O5 -0.94 1.57 1.83; Mo(s) -0.88 -1.18 -0.27; Mo(s) 2.12 1.67 -0.26; Mo(s) -0.86 1.81 -0.18; Mo(s) 1.99 -1.13 -0.20"}, "doubts": ["Some of these results are doubtful; see the notes after them."], "notes_on_the_results": {"doubts": ["In DFT 1 of its 5 starts didn't stay whole, and the lowest of those became Mo(OH)NCl*, so this minimum may be a high and short-lived one, whose energy is no guide to how strongly the face binds it."]}, "run_times": ["a search for a fragment's poses with the learned potential PET-MAD (113 atoms): 1,158 s on 16 vCPUs (AMD EPYC).", "relaxations with a learned potential, and not DFT (113 atoms): 22 s on one shared H100.", "rev-vdW-DF2 relaxation of a slab, 6 runs (108 to 113 atoms): 56 to 592 s each on 16 vCPUs (AMD EPYC, Intel Xeon).", "rev-vdW-DF2 single point on a slab, with a search for lower electronic states, 3 runs (108 to 113 atoms): 31 to 1,487 s each on 16 vCPUs (AMD EPYC, Intel Xeon).", "r²SCAN+rVV10 single point on a slab, with a search for lower electronic states, 2 runs (108 to 113 atoms): 227 to 250 s each on 16 vCPUs (AMD EPYC).", "optB88-vdW single point on a slab, with a search for lower electronic states, 2 runs (108 to 113 atoms): 91 to 95 s each on 16 vCPUs (AMD EPYC, Intel Xeon).", "RPBE single point on a slab, with a search for lower electronic states, 2 runs (108 to 113 atoms): 53 to 122 s each on 16 vCPUs (AMD EPYC, Intel Xeon).", "rev-vdW-DF2 force constants of an adsorbate by finite differences in the DFT code (113 atoms): 464 s on 16 vCPUs (AMD EPYC)."]}